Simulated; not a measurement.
{"formula": "Ag2CdSiTe4", "space_group": "I-42m", "property": "point defect", "of": {"defect": "Ag vacancy"}, "method": {"name": "r²SCAN+rVV10 supercell at one k-point, searched from several starting structures in PBEsol, corrected for its size, and set against HSE06's band edges", "program": "VASP 6.6.1, with our DFT code for the band edges and the permittivity, and pydefect 0.10.1 for the correction", "known_error": "This sort of defect wasn't checked systematically, but donors' levels deeper than 0.1 eV were 0.4 eV from measured ones on average, and anion vacancies' 0.6 eV; formation energies were 0.5 eV off for Schottky and Frenkel pairs, nearly all in halides, and a like calculation of neutral oxygen vacancies was 0.8 eV off."}, "notes": ["Charges from +1 to −1 were calculated, in a supercell of 48 atoms whose images lie 11.7 Å apart. There, at one mean-value k-point, away from Γ, VASP relaxed six defect structures with PBEsol, and then, with r²SCAN+rVV10, the best at each charge that the defect held. A relaxation stops, often at its first step in the second functional, once it is predicted to gain under 4 meV more in the first or 8 meV in the second, and that gain is counted. One that runs out of steps may have up to 50 meV left. The size correction (after Kumagai and Oba) uses a static permittivity of 11.0 to 12.1 by axis.", "The remaining notes are on the crystal's structure and ground state.", "r²SCAN+rVV10 puts Cu's and Ag's filled d levels too high, so such a compound's gap is typically 0.6 to 1.1 eV too narrow, and can close.", "With spin–orbit coupling a gap in r²SCAN+rVV10 is usually too narrow, so it needn't be nearer the real one than the gap without."], "structure": {"cell": {"a": 6.269, "c": 12.613}, "sites": [["Ag", "4d", 0, 0.5, 0.25], ["Cd", "2a", 0, 0, 0], ["Si", "2b", 0, 0, 0.5], ["Te", "8i", 0.2276, 0.2276, 0.3785]], "relaxed_in": "r²SCAN+rVV10", "starting_structure": "a calculated one, made by putting other elements into a structure from the Materials Project or the Crystallography Open Database and relaxing it with the learned potential PET-OMat"}, "values": {"host_band_gap_eV": 1.11, "stable_charges": [0, -1], "transition_levels": [{"charges": "0/-1", "above_valence_band_eV": 0.04, "below_conduction_band_eV": 1.07, "kind": "shallow acceptor"}], "formation_energy_with_fermi_level_at_valence_band_top_eV": {"0": 0.44, "-1": 0.48}, "formation_energy_with_fermi_level_in_mid_gap_eV": -0.08, "growth_for_these_energies": {"favours_the_defect": "most", "chemical_potentials_from_elements_at_0_K_eV": {"Ag": -0.13}, "in_equilibrium_with": ["the phases into which the crystal would decompose, in its place", "elemental Te", "solid CdTe from the Materials Project", "solid SiTe₂ (structure by analogy)"]}}, "ground_state": {"method": "r²SCAN+rVV10", "program": "our DFT code", "energy_above_hull_meV_per_atom": 13, "magnetic_order": "none"}, "notes_on_the_results": {"notes": ["Aligned by the mean electrostatic potential, HSE06's valence-band top lies 0.29 eV below r²SCAN+rVV10's, and its conduction-band bottom 0.19 eV above r²SCAN+rVV10's, whose gap is 0.64 eV with the supercell's settings. These values leave out spin–orbit coupling, which narrows the ground state's gap by 0.19 eV. Unless it is said below, a deep level stays put while those edges move, so its depth changes by that edge's shift.", "The level (0/−1) is shallow: no deeper state of its hole was found by a search that began in PBEsol, and a hydrogen-like model with a calculated band mass of 0.45 free-electron masses binds it by roughly 0.044 eV.", "At a charge of −1, its 4 nearest Te (at first 2.75 Å away) move about 0.25 Å inwards.", "These energies put the crystal 13 meV per atom above its competing phases of other formulas, which is within the functional's error, so it is taken as level with them, which narrows the chemical potentials' range or fixes them.", "With the Fermi level less than 0.63 eV below the conduction-band bottom its energy is below zero, so it would form until it had pushed the Fermi level back."]}, "run_times": {"this_property": ["Our DFT code, r²SCAN single point, 2 runs (8 atoms): 8 s (36 k-points) and 8 s (147 k-points) on 4 vCPUs (AMD EPYC).", "Our DFT code, r²SCAN single point with band energies, 5 runs (8 atoms): from 7 s (5×5×5 k-mesh, bands at 11 k-points) to 16 s (5×5×5 k-mesh, bands at 61 k-points) on 4 vCPUs, summing to 55 s.", "Our DFT code, HSE06 single point with band energies (8 atoms, 75 k-points, bands at 2 k-points): 79 s on 16 vCPUs (AMD EPYC).", "Our DFT code, HSE06 single point (8 atoms, 75 k-points): 25 s on 16 vCPUs (Intel Xeon 6975P-C).", "Our DFT code, r²SCAN DFPT Γ-point phonons, permittivity and Born charges with their ground state (8 atoms, 147 k-points, further k-points of its own for the field's response): 4.5 min on 4 vCPUs (Intel Xeon 6975P-C).", "pydefect, finite-size charge corrections, 5 runs: 2 to 3 s each on 4 vCPUs, summing to 13 s.", "Its runs, timed or not, include those on the perfect crystal, and any on an element, but not those behind its hull of competing phases."]}}